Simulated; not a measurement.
{"formula": "CmAuAl4Ge2", "space_group": "R-3m", "property": "orbital make-up of the electronic states", "method": {"name": "r²SCAN, with Löwdin's projections of the states", "program": "our DFT code", "known_error": "In our tests on 61 crystals, our DFT code and VASP agreed within 0.05 eV on a centre and 1 point on a share nine times in ten, but another choice of orbitals often changes a share by 10 to 60% of itself, and typically moves a centre by 0.1 eV, or by 0.3 for an early metal's d and 0.7 for a metal's p."}, "notes": ["Our DFT code projects the states on free atoms' orbitals, made orthogonal by Löwdin's method, and our own script averages over energy, so counts and shares are approximate.", "A shell's centre is the mean energy of the middle 80% of its filled states, over all its element's atoms, and its marks are the means around their 10% and 90% points. Its count includes its share of the bonds, so a formally empty shell has one too.", "Energies are from the Fermi level, and states are counted down to −12 eV, or −17 for Cm 6d, Al 3p, Ge 4s and Ge 4p. A shell may have gaps between its marks, so its centre is a mean and needn't be a level. Weight in a distant band can pull a mark far out, and the centre too.", "In reality the 5f states of Cm are much changed by spin–orbit coupling and by correlation, which are left out, so their figures are only a rough guide.", "Densities of states are of both spins, and are converged to about 5%, except beside narrow peaks and in dips. Those at the Fermi level are averaged over about 0.1 eV, so beside a steep edge they take in its tail.", "The rest of the states lies in shells that aren't named, such as most elements' outer s, or in no orbital, as between the atoms. Most metals' empty p shells aren't projected on, so their neighbours' counts and shares take in part of that weight.", "The d shell of Cm is wide enough to take in part of the neighbours' states, so its weight in the filled states and at the Fermi level can be too high.", "These states are calculated without spin–orbit coupling, which would split Au 5d.", "The remaining notes are on the crystal's structure and ground state.", "Nearly all the compounds of Cm from which the hull is built are copies of like elements' compounds, so a missing competing phase is likelier than usual.", "r²SCAN can choose the wrong magnetic order in a metal."], "caution": "The crystal's structure or ground state is in some doubt; see the notes after the results.", "values": {"filled_shells": {"Cm 6d": {"electrons_per_atom": 2.2, "centre_eV": -3.39, "lower_mark_eV": -8.9, "upper_mark_eV": -0.7}, "Cm 5f": {"electrons_per_atom": 7.1, "centre_eV": -4.14, "lower_mark_eV": -4.3, "upper_mark_eV": -3.8}, "Au 5d": {"electrons_per_atom": 9.5, "centre_eV": -6.89, "lower_mark_eV": -7.6, "upper_mark_eV": -5.5}, "Al 3p": {"electrons_per_atom": 2.0, "centre_eV": -4.51, "lower_mark_eV": -9.6, "upper_mark_eV": -1.2}, "Ge 4s": {"electrons_per_atom": 1.2, "centre_eV": -9.36, "lower_mark_eV": -11.0, "upper_mark_eV": -5.0}, "Ge 4p": {"electrons_per_atom": 3.1, "centre_eV": -3.38, "lower_mark_eV": -6.3, "upper_mark_eV": -1.4}}, "states_at_the_fermi_level_per_eV_per_atom": 0.18, "mean_states_per_eV_per_atom_in_ranges_from_the_fermi_level": {"−1.5 to 0 eV": 0.24, "−0.3 to 0 eV": 0.18, "0 to 0.3 eV": 0.21, "0 to 1.5 eV": 0.81}, "shares_at_the_fermi_level_percent": {"Al 3p": 29, "Cm 6d": 28, "Ge 4p": 15, "Cm 5f": 6, "Ge 4s": 2, "Au 5d": 2, "the rest": 19}, "states_at_the_fermi_level_per_eV_per_atom_of_its_element": {"Cm 6d": 0.42, "Cm 5f": 0.082, "Au 5d": 0.023, "Al 3p": 0.11, "Ge 4s": 0.015, "Ge 4p": 0.11}}, "structure": {"cell": {"a": 4.22, "c": 31.225}, "sites": [["Cm", "3a", 0, 0, 0], ["Au", "3b", 0, 0, 0.5], ["Al", "6c", 0, 0, 0.1921], ["Al", "6c", 0, 0, 0.4175], ["Ge", "6c", 0, 0, 0.2766]], "relaxed_in": "r²SCAN", "starting_structure": "a calculated one, made by putting other elements into a structure from the Materials Project or the Crystallography Open Database, with its cell estimated from like compounds, by learned potentials and a fit to DFT's volumes"}, "ground_state": {"method": "r²SCAN", "program": "our DFT code", "energy_above_hull_meV_per_atom": 0, "magnetic_order": "ferromagnetic", "kind_of_order_is_decided_in_this_method": false}, "notes_on_the_results": {"notes": ["Within 1.5 eV of the Fermi level the density of states, per eV and atom and averaged over about 0.1 eV, is highest (2.08) at +1.10 eV. It stays above half of that from +0.88 to +1.33 eV. Within 1.5 eV of the Fermi level it is lowest (0.16) at −0.40 eV.", "The remaining notes are on the crystal's structure and ground state.", "The magnetic order is undecided, since the lowest states are too close to rank with confidence."]}, "run_times": {"this_property": ["Our DFT code, r²SCAN single point with density of states (8 atoms, 10×10×10 k-mesh, 18×18×18 k-mesh for the density of states, spin-polarised): 36 s on 16 vCPUs (AMD EPYC)."]}}